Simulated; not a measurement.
{"formula": "K3NaV2O7", "space_group": "C2/m", "property": "spin–orbit splittings at the band edges", "method": {"name": "r²SCAN with spin–orbit coupling", "program": "dft", "known_error": "In our tests on 11 semiconductors with no atom heavier than tellurium, r²SCAN's split-off energies were typically 5% under the measured ones (in Carrier and Wei, arXiv:cond-mat/0403409), while its gaps are usually too narrow, and its spin splittings have had only one test against measurement (Sakano et al., arXiv:1205.3005)."}, "notes": ["The bands, and so the gap, were made self-consistent with spin–orbit coupling, with no atom moved.", "The crystal has an inversion, which with time reversal keeps every level twofold, so no band's spins are split.", "Coordinates of k are in the reciprocal axes of the conventional cell.", "The remaining notes are on the crystal's structure and ground state.", "In a chromate or an alkali metal's vanadate, the gap in r²SCAN can be too wide, as four were by 15 to 23% in our tests."], "values": {"r²SCAN_gap_without_the_coupling_eV": 3.83, "r²SCAN_gap_with_the_coupling_eV": 3.83, "valence_top_at": "zone-boundary point k = (0, 0, 0.5)", "conduction_bottom_at": "zone-boundary point k = (1, 0, 0)", "valence_spin_splitting_meV": 0, "valence_spin_splitting_coefficient_α_eV_Å": 0, "conduction_spin_splitting_meV": 0, "conduction_spin_splitting_coefficient_α_eV_Å": 0}, "structure": {"cell": {"a": 10.193, "b": 5.915, "c": 7.033, "beta": 100.38}, "sites": [["K", "2a", 0, 0, 0], ["K", "4i", 0.3219, 0, 0.2977], ["Na", "2c", 0, 0, 0.5], ["V", "4i", 0.3696, 0, 0.7866], ["O", "2b", 0, 0.5, 0], ["O", "4i", 0.2155, 0, 0.8403], ["O", "8j", 0.1058, 0.2673, 0.3396]], "relaxed_in": "r²SCAN", "starting_structure": "a calculated one, made by putting other elements into a structure from the Materials Project or the Crystallography Open Database and relaxing it with the learned potential PET-OMat"}, "ground_state": {"method": "r²SCAN", "program": "dft", "energy_above_hull_meV_per_atom": 0, "magnetic_order": "none"}, "notes_on_the_results": {"notes": ["Without the coupling, neither edge is a threefold level that lies clear of the other bands, so no split-off energy is given."]}, "run_times": {"this_property": ["r²SCAN+SOC single point with band energies (13 atoms, 48 k-points, with a search for the band edges over many further k-points): 12 s on 16 vCPUs (AMD EPYC)."]}}